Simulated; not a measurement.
{"formula": "PdPt5As", "space_group": "P4/mmm", "property": "Bader charges", "method": {"name": "r²SCAN, with Bader's analysis of the density", "program": "our DFT code", "known_error": "In our tests on over 100 crystals, our DFT code's and VASP's mean charges of an element differed by 0.01 e in the median, and by about 0.3 e at most, in perchlorates, where our DFT code's match a calculation with all the electrons."}, "notes": ["Sites are numbered by element in the order of the structure's list, and are given only where an element's atoms differ by 0.05 e or more.", "A Bader charge is not an oxidation state: in a salt it's usually smaller, and in an alloy it also counts how the atoms share the space.", "Our own script averages the atoms' charges, and gives any maximum of the density on a bond between two like atoms of a non-metal or metalloid to those atoms.", "Electrons between the atoms, as in an electride, count as an atom's unless the density has a maximum there.", "The values leave out spin–orbit coupling."], "structure": {"cell": {"a": 3.912, "c": 7.284}, "sites": [["Pd", "1a", 0, 0, 0], ["Pt", "1c", 0.5, 0.5, 0], ["Pt", "4i", 0, 0.5, 0.2815], ["As", "1b", 0, 0, 0.5]], "relaxed_in": "r²SCAN", "starting_structure": "a calculated one from the Alexandria database"}, "values": {"mean_charges_e": {"Pd": 0.13, "Pt": -0.14, "As": 0.55}, "charges_of_unlike_sites_e": {"Pt1": -0.06, "Pt2": -0.16}, "mean_basin_volumes_Å3": {"Pd": 14.0, "Pt": 17.0, "As": 12.4}}, "ground_state": {"method": "r²SCAN", "program": "our DFT code", "energy_above_hull_meV_per_atom": 53, "magnetic_order": "none"}, "run_times": {"this_property": ["Our DFT code, r²SCAN single point with Bader charges (7 atoms, 810 k-points): 21 s on 4 vCPUs (AMD EPYC)."]}}